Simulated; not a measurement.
{"series": "the reactions of one O vacancy (at O66, a vacancy of O) in a stack of amorphous HfO₂ on amorphous Al₂O₃, by the reagent", "what_changes": "the reagent", "about": "These values are gathered from the members' own records, and the series may have further members that aren't given here. A pair of members is compared in the methods that have both. The methods disagree on it if two put it in opposite orders, each by more than any stated margin, and it's otherwise too close to tell if one is within that margin. Signs are counted likewise. A percentage is null where the mean size is within the margin. Agreement between methods doesn't show that they're right.", "quantities": [{"quantity": "the barrier from the start, in eV", "methods_and_checks": ["Plane-wave PAW DFT, with waves that fade out about a cutoff of 510 eV and end at 561, the one k-point (¼, ¼, ¼) and 0.01 eV of Gaussian smearing. A learned potential proposed each route, and r²SCAN and HSE06 each relaxed its ends and its elastic band, unless a member's note says otherwise. The other hybrids are single points on HSE06's path, and the other functionals on r²SCAN's. Each member has its own lowest route, so the partner atoms can differ, as well as what the series changes. A route has a start and an end. Each is this route's own local minimum, with the reactants or the products side by side, and their lowest form can lie well under it. Against 10 measured activation energies of H₂'s reaction with dangling bonds and of the H's loss, with zero-point terms, HSE06 was 0.35 eV off on average (16% of their size). That missed our marks, but beat predicting no change between like cases. The others' mean misses were: HISS 0.36 eV (17%), r²SCAN 0.39 eV (18%). At the Si and Ge of a channel, its barriers counted from H₂ in the gas were on average 0.33 eV too low (21%), and its energies to free an H atom 0.48 eV too high (18%). Some of the measured barriers count from H₂ dissolved in the oxide, which could move that first error by 0.1 eV (6%) either way. Those are all in Si, SiGe, SiC or SiO₂, and no other material's, passivant's or step's energy was checked."], "members": [{"member": "H that leaves", "note": "The step is H in the O vacancy → the vacancy + H on a nearby anion, in a cell of charge +1. In HSE06 and r²SCAN the program warned that an end may lie above its minimum, which would make the barrier from it too low. The two paths differ in whether Hf36–O184 changes, so some of the functionals' spread may come from that.", "HSE06": 2.53, "HISS": 2.69, "r²SCAN": 2.65}, {"member": "a proton that strips its H", "note": "The step is H in the O vacancy + H on a nearby anion → the vacancy + H₂, in a cell of charge +2. In HSE06 and r²SCAN an atom over 5 Å away moves by over 0.4 Å between the ends, so the energies may include a change in the stack itself. In r²SCAN another route's end, with the products placed otherwise, lies 0.14 eV under this one's, so the barrier from there is that much higher.", "HSE06": 1.26, "HISS": 1.39, "r²SCAN": 1.1}], "agreement": {"margin": 0.05, "all methods": {"on_each_member's_sign": {"agree": 2, "disagree": 0}, "on_each_pair's_order": {"agree": 1, "disagree": 0}}, "HISS against HSE06": {"on_each_member's_sign": {"agree": 2, "disagree": 0}, "on_each_pair's_order": {"agree": 1, "disagree": 0}, "mean_difference": 0.145, "mean_absolute_difference_as_percent_of_the_mean_size": 7.7, "mean_absolute_difference_in_changes_between_members_as_percent_of_their_mean_size": 2.4}, "r²SCAN against HSE06": {"on_each_member's_sign": {"agree": 2, "disagree": 0}, "on_each_pair's_order": {"agree": 1, "disagree": 0}, "mean_difference": -0.02, "mean_absolute_difference_as_percent_of_the_mean_size": 7.4, "mean_absolute_difference_in_changes_between_members_as_percent_of_their_mean_size": 22.0}}}, {"quantity": "the reverse barrier, in eV", "methods_and_checks": ["Plane-wave PAW DFT, with waves that fade out about a cutoff of 510 eV and end at 561, the one k-point (¼, ¼, ¼) and 0.01 eV of Gaussian smearing. A learned potential proposed each route, and r²SCAN and HSE06 each relaxed its ends and its elastic band, unless a member's note says otherwise. The other hybrids are single points on HSE06's path, and the other functionals on r²SCAN's. Each member has its own lowest route, so the partner atoms can differ, as well as what the series changes. A route has a start and an end. Each is this route's own local minimum, with the reactants or the products side by side, and their lowest form can lie well under it. Against 10 measured activation energies of H₂'s reaction with dangling bonds and of the H's loss, with zero-point terms, HSE06 was 0.35 eV off on average (16% of their size). That missed our marks, but beat predicting no change between like cases. The others' mean misses were: HISS 0.36 eV (17%), r²SCAN 0.39 eV (18%). At the Si and Ge of a channel, its barriers counted from H₂ in the gas were on average 0.33 eV too low (21%), and its energies to free an H atom 0.48 eV too high (18%). Some of the measured barriers count from H₂ dissolved in the oxide, which could move that first error by 0.1 eV (6%) either way. Those are all in Si, SiGe, SiC or SiO₂, and no other material's, passivant's or step's energy was checked."], "members": [{"member": "H that leaves", "note": "The step is H in the O vacancy → the vacancy + H on a nearby anion, in a cell of charge +1. In HSE06 and r²SCAN the program warned that an end may lie above its minimum, which would make the barrier from it too low. The two paths differ in whether Hf36–O184 changes, so some of the functionals' spread may come from that.", "HSE06": 0.5, "HISS": 0.48, "r²SCAN": 0.44}, {"member": "a proton that strips its H", "note": "The step is H in the O vacancy + H on a nearby anion → the vacancy + H₂, in a cell of charge +2. In HSE06 and r²SCAN an atom over 5 Å away moves by over 0.4 Å between the ends, so the energies may include a change in the stack itself. In r²SCAN another route's end, with the products placed otherwise, lies 0.14 eV under this one's, so the barrier from there is that much higher.", "HSE06": 0.5, "HISS": 0.53, "r²SCAN": 0.43}], "agreement": {"margin": 0.05, "all methods": {"on_each_member's_sign": {"agree": 2, "disagree": 0}, "on_each_pair's_order": {"agree": 0, "disagree": 0, "too_close_to_tell": 1}}, "HISS against HSE06": {"on_each_member's_sign": {"agree": 2, "disagree": 0}, "on_each_pair's_order": {"agree": 0, "disagree": 0, "too_close_to_tell": 1}, "mean_difference": 0.005, "mean_absolute_difference_as_percent_of_the_mean_size": 5.0, "mean_absolute_difference_in_changes_between_members_as_percent_of_their_mean_size": null}, "r²SCAN against HSE06": {"on_each_member's_sign": {"agree": 2, "disagree": 0}, "on_each_pair's_order": {"agree": 0, "disagree": 0, "too_close_to_tell": 1}, "mean_difference": -0.065, "mean_absolute_difference_as_percent_of_the_mean_size": 13.0, "mean_absolute_difference_in_changes_between_members_as_percent_of_their_mean_size": null}}}, {"quantity": "the reaction energy, in eV", "methods_and_checks": ["Plane-wave PAW DFT, with waves that fade out about a cutoff of 510 eV and end at 561, the one k-point (¼, ¼, ¼) and 0.01 eV of Gaussian smearing. A learned potential proposed each route, and r²SCAN and HSE06 each relaxed its ends and its elastic band, unless a member's note says otherwise. The other hybrids are single points on HSE06's path, and the other functionals on r²SCAN's. Each member has its own lowest route, so the partner atoms can differ, as well as what the series changes. A route has a start and an end. Each is this route's own local minimum, with the reactants or the products side by side, and their lowest form can lie well under it. Against 10 measured activation energies of H₂'s reaction with dangling bonds and of the H's loss, with zero-point terms, HSE06 was 0.35 eV off on average (16% of their size). That missed our marks, but beat predicting no change between like cases. The others' mean misses were: HISS 0.36 eV (17%), r²SCAN 0.39 eV (18%). At the Si and Ge of a channel, its barriers counted from H₂ in the gas were on average 0.33 eV too low (21%), and its energies to free an H atom 0.48 eV too high (18%). Some of the measured barriers count from H₂ dissolved in the oxide, which could move that first error by 0.1 eV (6%) either way. Those are all in Si, SiGe, SiC or SiO₂, and no other material's, passivant's or step's energy was checked."], "members": [{"member": "H that leaves", "note": "The step is H in the O vacancy → the vacancy + H on a nearby anion, in a cell of charge +1. In HSE06 and r²SCAN the program warned that an end may lie above its minimum, which would make the barrier from it too low. The two paths differ in whether Hf36–O184 changes, so some of the functionals' spread may come from that.", "HSE06": 2.03, "HISS": 2.21, "r²SCAN": 2.2}, {"member": "a proton that strips its H", "note": "The step is H in the O vacancy + H on a nearby anion → the vacancy + H₂, in a cell of charge +2. In HSE06 and r²SCAN an atom over 5 Å away moves by over 0.4 Å between the ends, so the energies may include a change in the stack itself. In r²SCAN another route's end, with the products placed otherwise, lies 0.14 eV under this one's, so the barrier from there is that much higher.", "HSE06": 0.77, "HISS": 0.85, "r²SCAN": 0.67}], "agreement": {"margin": 0.05, "all methods": {"on_each_member's_sign": {"agree": 2, "disagree": 0}, "on_each_pair's_order": {"agree": 1, "disagree": 0}}, "HISS against HSE06": {"on_each_member's_sign": {"agree": 2, "disagree": 0}, "on_each_pair's_order": {"agree": 1, "disagree": 0}, "mean_difference": 0.13, "mean_absolute_difference_as_percent_of_the_mean_size": 9.3, "mean_absolute_difference_in_changes_between_members_as_percent_of_their_mean_size": 7.9}, "r²SCAN against HSE06": {"on_each_member's_sign": {"agree": 2, "disagree": 0}, "on_each_pair's_order": {"agree": 1, "disagree": 0}, "mean_difference": 0.035, "mean_absolute_difference_as_percent_of_the_mean_size": 9.6, "mean_absolute_difference_in_changes_between_members_as_percent_of_their_mean_size": 21.4}}}]}